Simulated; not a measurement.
{"formula": "LaScCu2", "space_group": "P4/mmm", "property": "electric field gradients and quadrupole couplings", "method": {"name": "r²SCAN", "program": "dft", "known_error": "In our tests on 74 crystals, 83 quadrupole couplings of various elements lay typically 10% from the measured ones, and within 25% four times in five, though small ones can be far off."}, "notes": ["The gradients are for atoms at rest. Vzz is the tensor's principal value of largest size. A coupling is the size of eQVzz/h, for the isotope's tabulated quadrupole moment Q (Stone, IAEA, INDC(NDS)-0833, 2021)."], "caution": "Some of these results are doubtful; see the notes after them.", "structure": {"cell": {"a": 3.37, "c": 7.096}, "sites": [["La", "1a", 0, 0, 0], ["Sc", "1b", 0, 0, 0.5], ["Cu", "2h", 0.5, 0.5, 0.3044]], "relaxed_in": "r²SCAN", "starting_structure": "a calculated one from the Alexandria database"}, "values": {"sites": {"La": {"Vzz_1e21_V_per_m2": -17.1, "asymmetry": 0.0, "isotope": "139La", "quadrupole_coupling_size_MHz": 85.3, "highest_NQR_line_MHz": 18.3}, "Sc": {"Vzz_1e21_V_per_m2": 2.53, "asymmetry": 0.0, "isotope": "45Sc", "quadrupole_coupling_size_MHz": 13.4, "highest_NQR_line_MHz": 2.88}, "Cu": {"Vzz_1e21_V_per_m2": -2.56, "asymmetry": 0.0, "Vzz_axis": "along c (towards a neighbouring Cu)", "isotope": "63Cu", "quadrupole_coupling_size_MHz": 13.6, "highest_NQR_line_MHz": 6.8}}}, "ground_state": {"method": "r²SCAN", "program": "dft", "energy_above_hull_meV_per_atom": 42, "magnetic_order": "none"}, "notes_on_the_results": {"notes": ["By Löwdin's projections, Cu's d orbitals hold 9.69 electrons, and dxy + dx²−y² − (dxz + dyz)/2 − dz² is +0.01, with z along the axis of Vzz. These counts move charge from anions to cations, so they compare only between sites with like neighbours, and to about 0.03 electron. A positive imbalance makes Vzz more positive, but uneven p orbitals, which aren't counted, often outweigh it.", "At La and Sc, a coarser mesh of k-points may change the gradient by up to a quarter, or by 0.04 × 10²¹ V/m² where it is small."]}, "run_times": {"this_property": ["r²SCAN single point with electric field gradients (4 atoms, 12,500 k-points): 19 s on 16 vCPUs (AMD EPYC).", "r²SCAN single point with electric field gradients (4 atoms, 4,624 k-points): 30 s on 4 vCPUs (AMD EPYC).", "r²SCAN single point (4 atoms, 2,700 k-points): 24 s on 4 vCPUs (AMD EPYC).", "Together these used 8.7 vCPU-minutes."]}}